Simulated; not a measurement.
{"formula": "CdGa4Sb4S", "space_group": "R3m", "property": "surface energy and band edges", "of": {"face": "(0 1 -1 2)", "terminations": ["half a plane of Ga, with S at 0.41 Å beneath it as cut", "half a plane of Ga, with Sb at 0.37 Å, Ga at 0.73 Å, Sb at 1.10 Å, Ga at 1.46 Å and Sb at 1.83 Å beneath it as cut"]}, "method": {"name": "r²SCAN+rVV10 on a slab", "program": "dft"}, "notes": ["The cut leaves half of one plane on each side, and a face that ends in a whole plane can have very different values.", "The cut breaks 7.9 Ga–Sb (2.63 to 2.65 Å) and 1.3 Cd–S (2.63 Å) bonds per nm², for the two new faces together.", "The slab's two sides differ, so its energy and stress are their means, and any pair of numbers is in the order of the terminations.", "The slab is bare and stoichiometric. A learned potential (PET-OMat) chose its cut.", "The values leave out spin–orbit coupling.", "The remaining notes are on the crystal's structure and ground state.", "The ground state's two gaps alone don't show whether spin–orbit coupling has inverted the bands.", "With spin–orbit coupling a gap in r²SCAN+rVV10 is usually too narrow, unless the bands are inverted, so it needn't be nearer the real one than the gap without."], "caution": "Some of these results are doubtful; see the notes after them.", "values": {"mean_surface_energy_J_per_m2": null, "ionisation_energy_eV": null, "electron_affinity_eV": null}, "structure": {"cell": {"a": 4.289, "c": 52.38}, "sites": [["Cd", "3a", 0, 0, 0], ["Ga", "3a", 0, 0, 0.1961], ["Ga", "3a", 0, 0, 0.3946], ["Ga", "3a", 0, 0, 0.5969], ["Ga", "3a", 0, 0, 0.7952], ["Sb", "3a", 0, 0, 0.1455], ["Sb", "3a", 0, 0, 0.5463], ["Sb", "3a", 0, 0, 0.7446], ["Sb", "3a", 0, 0, 0.9471], ["S", "3a", 0, 0, 0.3504]], "relaxed_in": "r²SCAN+rVV10", "starting_structure": "a calculated one, made by putting other elements into a structure from the Materials Project or the Crystallography Open Database and relaxing it with the learned potential PET-OMat", "slab": {"atoms": 100, "thickness_A": 18.4, "surface_cell": {"a": 8.58, "b": 17.63, "gamma": 90.0}}}, "ground_state": {"method": "r²SCAN+rVV10", "program": "dft", "energy_above_hull_meV_per_atom": 8, "magnetic_order": "none"}, "notes_on_the_results": {"notes": ["As cut, the slab seems to have an electric field inside, from a polar cut or from charge that passes between its sides, and it wasn't relaxed. Another termination of this face needn't have one. Such a field tilts a slab's levels, and makes its energy depend on its thickness. So its figures are unreliable, and none is given as a value.", "The remaining notes are on the crystal's structure and ground state.", "In r²SCAN+rVV10, a gap as narrow as this crystal's is often half the real one, or less."], "on_the_method": {"known_error": "None applies, since it gives no value."}}, "run_times": {"this_property": ["The learned potential PET-OMat, first guess at the structure, which DFT may not use (10 atoms): 7 s on 4 vCPUs (Intel Xeon).", "The learned potential PET-OMat, screening and relaxations of candidate slabs, 5 runs (at most 128 atoms): from 20 s (1 face) to 6.9 min (14 faces) on 16 vCPUs (AMD EPYC), summing to 12 min.", "r²SCAN+rVV10 relaxation in a fixed cell, 6 runs (cell with vacuum): from 77 s (50 atoms, 6 k-points, 4 steps) to 8.1 min (100 atoms, 9 k-points, 4 steps) on 16 vCPUs (AMD EPYC), summing to 21 min.", "r²SCAN+rVV10 relaxation in a fixed cell (160 atoms, 9 k-points, cell with vacuum, 6 steps): 12 min on 32 vCPUs (AMD EPYC).", "r²SCAN+rVV10 single point, 32 runs: from 10 s (10 atoms, 112 k-points) to 20 min (100 atoms, 28 k-points, cell with vacuum) on 16 vCPUs, summing to 1.9 h.", "r²SCAN+rVV10 single point, 3 runs (10 atoms): from 57 s (98 k-points) to 1.9 min (140 k-points) on 4 vCPUs (Intel Xeon), summing to 4.0 min.", "r²SCAN+rVV10 single point, 2 runs (160 atoms, 13 k-points, cell with vacuum): 8.6 to 11 min each on 32 vCPUs (AMD EPYC).", "r²SCAN+rVV10 single point with band energies, 2 runs (80 atoms, cell with vacuum): 4.1 min (7 k-points, bands at 15 k-points) and 4.8 min (8 k-points, bands at 17 k-points) on 16 vCPUs (AMD EPYC).", "r²SCAN+rVV10 single point with band energies, 2 runs (10 atoms, bands at 1 k-point): 23 s (64 k-points) and 28 s (100 k-points) on 4 vCPUs (Intel Xeon).", "r²SCAN+rVV10 single point with band energies (160 atoms, 13 k-points, bands at 15 k-points, cell with vacuum): 19 min on 32 vCPUs (AMD EPYC).", "HSE06 single point with band energies (10 atoms, 64 k-points, bands at 2 k-points): 46 s on 16 vCPUs (AMD EPYC).", "HSE06 single point (50 atoms, 3 k-points, cell with vacuum): 26 min on 16 vCPUs (AMD EPYC).", "HSE06 single point (50 atoms, 4 k-points, cell with vacuum): 35 min on 32 vCPUs (AMD EPYC).", "Together these used 94 vCPU-hours.", "These runs were for 10 cuts of its faces together."]}}